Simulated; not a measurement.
{"formula": "MgB2S4O16", "space_group": "C2/c", "property": "surface energy and band edges", "of": {"face": "(1 1 -1)", "termination": "O, with O at 0.80 Å, O at 1.01 Å, S at 1.23 Å and MgO at 1.45 Å beneath it as cut"}, "method": {"name": "r²SCAN on a slab, with HSE06 for the band edges that are marked so", "program": "dft", "known_error": "In our tests on ten faces, ionisation energies were on average 0.4 eV off in HSE06 and 0.8 in r²SCAN, and up to 1.1 and 1.7 too low (MgO), and seven faces' affinities 0.3 and 0.4 eV off on average, and up to 0.9 and 1.2; the surface energy is untested."}, "notes": ["The band edges are the crystal's own, and leave out the face's states in the gap.", "The cut isn't flat, but goes round some atoms.", "The cut breaks 3.7 Mg–O (2.06 Å) and 1.8 B–O (1.45 Å) bonds per nm², for the two new faces together.", "The slab is bare and stoichiometric. A learned potential (PET-OMat) chose its cut and starting positions, from which r²SCAN relaxed it, with its middle held. A reconstruction may have been missed.", "The remaining notes are on the crystal's structure and ground state.", "The gap in r²SCAN is typically 20 to 30% too narrow, by our tests."], "caution": "Some of these results are doubtful; see the notes after them.", "values": {"surface_energy_J_per_m2": 0.49, "ionisation_energy_eV": 9.93, "electron_affinity_eV": 2.7, "ionisation_energy_hse06_eV": 10.86, "electron_affinity_hse06_eV": 2.35, "gap_at_face_eV": 4.6, "filled_surface_states_above_valence_top_eV": 1.34, "empty_surface_states_below_conduction_bottom_eV": 1.29, "tensile_surface_stress_averaged_over_directions_N_per_m": 0.1, "outer_atoms_move_out_from_slab_middle_A": {"O": 1.08}}, "structure": {"cell": {"a": 17.484, "b": 5.355, "c": 14.377, "beta": 126.06}, "sites": [["Mg", "4e", 0, 0.0916, 0.25], ["B", "8f", 0.2321, 0.2264, 0.1254], ["S", "8f", 0.1312, 0.0764, 0.6657], ["S", "8f", 0.1347, 0.4165, 0.906], ["O", "8f", 0.0778, 0.291, 0.6038], ["O", "8f", 0.0793, 0.3606, 0.3728], ["O", "8f", 0.0839, 0.1844, 0.8684], ["O", "8f", 0.0919, 0.0897, 0.2071], ["O", "8f", 0.1503, 0.0761, 0.0912], ["O", "8f", 0.1955, 0.4442, 0.8626], ["O", "8f", 0.2048, 0.4193, 0.0368], ["O", "8f", 0.2334, 0.1432, 0.7682]], "relaxed_in": "r²SCAN", "starting_structure": "a calculated one from the Open Quantum Materials Database", "slab": {"atoms": 230, "thickness_A": 25.0, "surface_cell": {"a": 9.14, "b": 11.93, "gamma": 87.5}}}, "ground_state": {"method": "r²SCAN", "program": "dft", "energy_above_hull_meV_per_atom": 0, "magnetic_order": "none"}, "notes_on_the_results": {"notes": ["Relaxing moves O atoms by up to 2.8 Å, so the values are of a face that has rearranged, and may no longer end as it was cut.", "The face's states suggest that broken B–O bonds are left dangling, and a face that rebonds can have a far lower energy and other band edges.", "The gap is wider than any in our tests, so the band edges may be off by more than in those.", "The surface stress isn't converged with thickness: a thinner slab gives -0.3 N/m."]}, "run_times": {"this_property": ["The learned potential PET-OMat, first guess at the structure, which DFT may not use (46 atoms): 12 s on 4 vCPUs (Intel Xeon).", "The learned potential PET-OMat, screening and relaxations of candidate slabs, 5 runs: from 14 s (at most 128 atoms) to 26 min (at most 200 atoms, 11 faces) on 16 vCPUs, summing to 45 min.", "r²SCAN relaxation in a fixed cell, 6 runs (cell with vacuum): from 32 s (46 atoms, 6 k-points, 10 steps) to 4.9 min (230 atoms, 4 k-points, 19 steps) on 16 vCPUs (AMD EPYC), summing to 12 min.", "r²SCAN single point, 12 runs: from 8 s (46 atoms, 6 k-points, cell with vacuum) to 2.4 min (230 atoms, 6 k-points, cell with vacuum) on 16 vCPUs, summing to 6.9 min.", "r²SCAN single point with band energies, 4 runs: from 9 s (46 atoms, 24 k-points, bands at 1 k-point) to 5.5 min (230 atoms, 6 k-points, bands at 14 k-points, cell with vacuum) on 16 vCPUs (AMD EPYC), summing to 8.9 min.", "r²SCAN single point with band energies (46 atoms, 16 k-points, bands at 1 k-point): 17 s on 4 vCPUs (AMD EPYC).", "HSE06 single point with band energies (46 atoms, 16 k-points, bands at 1 k-point): 31 s on 16 vCPUs (AMD EPYC).", "HSE06 single point, 3 runs (cell with vacuum): from 54 s (46 atoms, 6 k-points) to 4.1 min (138 atoms, 4 k-points) on 16 vCPUs (AMD EPYC), summing to 7.0 min.", "Together these used 22 vCPU-hours.", "These runs were for 3 cuts of its faces together."]}}